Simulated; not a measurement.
{"fragment": "COOH", "formula": "CHO2", "covered_by": "dmpd*, 2 in the cell, or 1.2 a nm²", "abbreviations": {"dmpd": "2,4-dimethylpentadienyl, C7H11"}, "face": "Ru(10-15)", "about": "Part of a network of reactions for the thermal atomic layer deposition of Ru on itself. The slab was cut from the crystal at rev-vdW-DF2's lattice (a = 2.711, c = 4.276 Å), and is 7.2 Å thick, with its lowest 50% of atoms held. It has narrow (0001) terraces, between steps of both close-packed sorts. In rev-vdW-DF2's tests of this slab with Cl, CO and an adatom, a finer k-mesh than the energies' moved an energy of adsorption by up to 0.01 eV (0.6%), a wider cell (where the site was the same) by 0.01 eV (0.6%), and more held layers by 0.13 eV (7.0%), where the percentages are of those energies' mean size.", "method": "Plane-wave PAW DFT in our DFT code. rev-vdW-DF2 made the structures and vibrations, from starts that learned potentials proposed, and r²SCAN+rVV10, optB88-vdW and RPBE are single points on those structures. optB88-vdW is close kin to rev-vdW-DF2, so their agreement shows little. RPBE has no dispersion, so it binds large fragments too weakly, to the slab and to each other. A star marks what is adsorbed. Energies are electronic, with no zero-point energy unless they say so. PET-MAD ran with D3 dispersion. The slab is Ru100, with its lowest 50 atoms held, in a cell of 1.69 nm² by 25 Å, with a dipole correction. Its k-mesh is 2×2 shifted for structures and 2×2 shifted for energies, which are extrapolated from a Gaussian smearing of 0.2 eV. Each energy had a search for lower electronic states. rev-vdW-DF2's also tested for a magnet, and the other methods have spin only where it found one. In a bond or a structure the slab's atoms are marked (s) and the layer's (l), and z is from the slab's highest atom under the layer alone. Atoms count as bonded within 1.22 times the sum of their covalent radii plus 0.1 Å, and hollows of different stacking aren't told apart. Wavenumbers are with the slab held still, so by the reduced mass the stretch of a bond to one of its atoms is too low, by up to about half where that atom is much the lighter. The layer is held still too, so the stretch of a heavy atom's bond to one of its light atoms can be several times too low. The layer's copies are spectators, and whatever the equation names is added to them. Every structure has that same count, which stay whole on the slab but are arranged anew, and its energy is taken against the layer alone, as its own search arranged it, which needn't be the lowest way. What is added can squeeze the spectators into the rest of a small cell, which can cost more than on a wide face at this coverage. Only a metal atom that is added, bare or in a complex, may bond to spectators, and not if one of its ligands is their like. Any other bond to one counts as another species, and so as another step. Whether such a layer would form, or last at a process's temperature, isn't tested here.", "the_layer_alone_in_rev-vdW-DF2": {"copies_by_their_bonds": {"C to 1 Ru (×3); C to 2 Ru (×2)": 1, "C to 1 Ru (×2); C to 2 Ru (×3)": 1}}, "known_errors": ["Against 9 binding energies of H, O and small molecules on Ru, Rh and Ir, derived from measurements, the mean absolute error was 0.33 eV (29% of the mean size) in rev-vdW-DF2, 0.49 (43%) in r²SCAN+rVV10, 0.33 (29%) in optB88-vdW and 0.29 (25%) in RPBE. In rev-vdW-DF2, all of them were too strong. RPBE's error is mostly that of NH₃ and two alkanes, which it binds too weakly or not at all. In rev-vdW-DF2, 7 differences between them of over 0.2 eV (0.61 on average) were 25% off, and 100% had the right sign. So rev-vdW-DF2 missed our pass mark (0.2 eV and 25%, with differences under 50% off and 85% right in sign). Trends between faces are barely tested. No measured case had a halogen, a precursor or a large ligand, or was on Mo or a compound.", "That check is of clean faces. Among spectators only two values were checked, water's binding among O on Ru and CO's barrier to burning among O on Rh (with 0.44 of a layer, against the measured 0.5), and the mean absolute error was 0.18 eV (20% of the mean size) in rev-vdW-DF2, 0.33 (37%) in r²SCAN+rVV10, 0.18 (21%) in optB88-vdW and 0.27 (30%) in RPBE. These are too few for a pass.", "A lower arrangement may exist. A fragment that is no step's reactant has seldom had such a start.", "Of 161 random states and tops on covered faces, a search twice as long from another seed found one lower by over 0.1 eV for 29 (18%), by 1.12 eV at most, and only a higher one for 25. It found one for 1 of the 2 that had none.", "In 14 random cases with no spin in the narrower cells, VASP's r²SCAN+rVV10 gave the saddles' heights over their two ends within 0.008 eV of this program's on average (1.0% of their mean size), and 0.04 eV at worst."], "search": "The learned potential PET-MAD relaxed 66 starts, and then 32 changes to the lowest. Some were set aside, as it bonded to a spectator (5 starts); it broke up (2 starts); a spectator broke up (1 start). Another learned potential relaxed the lowest again. DFT relaxed 3 of the proposed structures.", "reaction": "2 H2O(g) + CH4(g) → COOH* + 3.5 H2(g)", "its_energy_eV": {"covered": {"rev-vdW-DF2": 0.82, "r²SCAN+rVV10": 0.93, "optB88-vdW": 0.69, "RPBE": 1.66, "range": "0.97 eV, 95% of their mean size (0.24 eV without RPBE)", "signs": "agree"}, "clean": {"rev-vdW-DF2": 0.77, "r²SCAN+rVV10": 0.87, "optB88-vdW": 0.69, "RPBE": 1.49}}, "rise_from_the_clean_face_eV": {"rev-vdW-DF2": 0.05, "r²SCAN+rVV10": 0.06, "optB88-vdW": 0.0, "RPBE": 0.18, "range": "0.18 eV, of values near zero (0.06 eV without RPBE)", "signs": "too near zero to tell"}, "in_rev-vdW-DF2": {"bonded": "O to 1 Ru; C to 1 Ru", "bonded_on_the_clean_face": "O to 1 Ru; C to 1 Ru", "bonds_to_the_slab_Å": {"O1–Ru(s)": [2.14], "C2–Ru(s)": [2.02]}, "own_bonds_Å": {"O1–C2": 1.27, "C2–O3": 1.35, "O3–H4": 0.98}, "bader_charge_e": -0.48, "bader_charges_e": {"O1": -1.11, "C2": 1.15, "O3": -1.08, "H4": 0.56}, "work_function_eV": {"the_layer_alone": 4.01, "with_it": 4.2}, "wavenumbers_cm-1": "49 81 163 233 333 439 589 689 1082 1197 1413 3545", "to_the_nearest_spectators_Å": ["O1–H(l) 2.29", "O3–H(l) 2.75"], "structure_Å": "O1 0.00 0.00 1.84; C2 0.39 -1.18 1.58; O3 0.08 -2.09 2.53; H4 0.38 -2.96 2.18; Ru(s) -0.01 0.72 -0.17; Ru(s) 1.27 -1.59 -0.19; H(l) -1.98 1.04 2.35; H(l) -2.41 -3.16 2.07"}, "notes": ["Some of the clean face's values are from a cell of another width."], "run_times": ["a search for a fragment's layers with the learned potential PET-MAD (190 atoms): 2,740 s on 16 vCPUs (AMD EPYC).", "anneals by molecular dynamics, and relaxations with a learned potential, and not DFT (136 atoms): 121 s on one shared H100.", "relaxations with a learned potential, and not DFT, 2 runs (136 to 140 atoms): 2 s each on one shared H100.", "rev-vdW-DF2 relaxation of a slab in our DFT code, 7 runs (136 to 140 atoms): 371 to 2,546 s each on 16 vCPUs (AMD EPYC, Intel Xeon).", "rev-vdW-DF2 single point on a slab in our DFT code, with a search for lower electronic states, 3 runs (136 to 140 atoms): 202 to 1,242 s each on 16 vCPUs (AMD EPYC, Intel Xeon).", "a search for a fragment's poses with the learned potential PET-MAD (104 atoms): 789 s on 16 vCPUs (Intel Xeon).", "a search for a fragment's poses among spectators with the learned potential PET-MAD (140 atoms): 602 s on 16 vCPUs (Intel Xeon).", "r²SCAN+rVV10 single point on a slab in our DFT code, with a search for lower electronic states, 2 runs (136 to 140 atoms): 408 to 586 s each on 16 vCPUs (AMD EPYC, Intel Xeon).", "optB88-vdW single point on a slab in our DFT code, with a search for lower electronic states, 2 runs (136 to 140 atoms): 75 to 241 s each on 16 vCPUs (AMD EPYC, Intel Xeon).", "RPBE single point on a slab in our DFT code, with a search for lower electronic states, 2 runs (136 to 140 atoms): 82 to 176 s each on 16 vCPUs (AMD EPYC, Intel Xeon).", "rev-vdW-DF2 force constants of an adsorbate by finite differences in our DFT code (140 atoms): 1,596 s on 16 vCPUs (Intel Xeon)."]}